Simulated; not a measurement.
{"material": "amorphous Si₆₃Al₃₇ oxynitride with 54% N", "family": "silicate glasses and oxynitrides", "design": {"base": "Si", "second": "Al", "second_percent": 37, "third": null, "third_percent": 0, "fourth": null, "fourth_percent": 0, "nitrogen": 54}, "nominal_atomic_percent": {"Al": 15.23, "N": 31.77, "O": 27.06, "Si": 25.94}, "method": "One cell of this glass, which learned potentials quenched from the melt and DFT then relaxed. One cell's values scatter about the glass's. Springs kept the hot anions from pairing. So fast a quench leaves more disorder than a real glass has, and the composition may really crystallise or unmix. VASP then calculated the cells in r²SCAN+rVV10 at one k-point, without spin. A cell counts as relaxed if no force is over 0.15 eV/Å. A learned potential proposes how the ions follow a strain or a field, and directions in which it slides are pinned. That can leave one cell's modulus a fifth too high. The moduli are Voigt's averages, an upper bound. Neighbours are counted within 1.32 times the cation's usual distance to its three nearest anions, and their means are over the cations. The mean bond length averages each kind of bond's median. The formation energy is from the elements' crystals and molecules, whose runs had their own cutoff and k-meshes, with no correction. The electrons' responses are plain r²SCAN's. The spectrum is of independent electrons on a finer mesh, with the empty bands raised by HSE06's shift. Tauc's line is fitted where α is 30,000 to 200,000 per cm, and no gap is given where it ends well below the cells' lowest transitions. The index is at 633 nm, from ε∞ in a finite field, with that spectrum's dispersion.", "check_against_measurements": {"summary": "Against measurements on dense films and bulk glasses of oxides and oxynitrides, this method's mean error, and its root-mean-square error in a change, were: density 1% low and 5% (45 cases); Young's modulus 18% low and 21% (29 cases); index 1% high and 3% (34 cases); dielectric constant κ 3% low and 37% (76 cases); Tauc gap 13% low and 23% (31 cases, and 1 with no value). Over amorphous materials of all sorts, they were 1% high and 2% for 50 bond lengths, and 1% high and 13% for 53 coordination numbers. No formation energy or thermal conductivity was compared.", "properties": {"density": {"bar": "met", "least_change_taken_as_resolved": "12%"}, "Young's modulus": {"bar": "missed, with an error in a change of 21% (23% among films), against a bar of 11% and 64% for predicting no change", "least_change_taken_as_resolved": "26%"}, "refractive index": {"bar": "missed, with an error in a change of 4.1% among films, against a bar of 3.5% and 19% for predicting no change", "least_change_taken_as_resolved": "7%"}, "dielectric constant κ": {"bar": "missed, with an error in a change of 37% (45% among films), against a bar of 15% and 90% for predicting no change", "least_change_taken_as_resolved": "45%"}, "Tauc gap": {"bar": "missed, with an error in a change of 23%, against a bar of 9% and 39% for predicting no change", "least_change_taken_as_resolved": "26%"}, "mean bond length": {"bar": "missed, with an error in a change of 2.7% among films, against a bar of 2% and 22% for predicting no change", "least_change_taken_as_resolved": "4%"}, "mean coordination number": {"bar": "missed, with an error in a change of 13% (15% among films), against a bar of 10% and 69% for predicting no change", "least_change_taken_as_resolved": "17%"}}}, "atoms_in_the_cell": {"Al": 15, "N": 33, "O": 27, "Si": 27}, "density_g_per_cm3": 2.795, "youngs_modulus_gpa": 161.364, "mean_coordination": 4.048, "mean_bond_length_angstrom": 1.741, "formation_energy_ev_per_atom": -1.918, "bulk_modulus_gpa": 100.16, "shear_modulus_gpa": 65.516, "failures": [], "structure_from_the_learned_potential": {"cubic_cell_side_angstrom": 10.752, "positions_angstrom": {"Al": [[1.737, 0.238, 6.19], [5.758, 7.419, 9.635], [3.252, 6.586, 5.542], [0.868, 9.367, 8.154], [4.234, 4.982, 0.518], [1.786, 3.91, 9.957], [5.024, 0.637, 2.562], [7.238, 8.085, 4.817], [9.616, 4.959, 0.306], [6.226, 0.331, 0.099], [1.891, 6.717, 9.92], [0.942, 6.131, 7.447], [3.544, 4.315, 3.423], [8.928, 2.58, 1.508], [7.701, 4.961, 5.303]], "N": [[3.188, 3.448, 0.286], [3.157, 5.618, 2.007], [2.777, 0.708, 10.464], [3.171, 0.673, 5.118], [6.611, 7.738, 8.023], [8.052, 0.597, 10.274], [7.54, 8.398, 3.018], [0.588, 5.924, 3.01], [9.166, 9.082, 0.845], [2.258, 5.25, 8.611], [0.778, 5.199, 0.143], [0.888, 2.412, 9.272], [7.427, 3.144, 5.397], [8.496, 8.698, 6.045], [4.238, 6.689, 7.049], [0.043, 10.415, 9.54], [2.602, 7.654, 4.046], [0.402, 9.743, 6.406], [9.928, 9.762, 3.688], [3.226, 1.106, 2.36], [8.786, 3.275, 10.542], [6.804, 7.808, 0.285], [5.308, 1.711, 0.949], [0.742, 1.255, 4.324], [5.863, 1.009, 4.167], [6.645, 2.183, 8.106], [5.277, 10.618, 9.307], [9.144, 2.231, 7.898], [4.268, 6.387, 9.9], [2.306, 3.208, 4.128], [7.396, 2.624, 2.496], [1.579, 5.958, 5.784], [2.251, 10.744, 8.094]], "O": [[4.793, 2.672, 6.128], [8.653, 5.572, 4.003], [4.97, 7.705, 2.419], [10.485, 4.505, 8.117], [3.934, 2.022, 8.483], [9.934, 1.228, 2.013], [9.745, 4.103, 1.985], [5.648, 8.482, 5.486], [5.892, 4.479, 0.822], [5.858, 10.012, 1.559], [10.345, 3.852, 4.553], [8.715, 6.006, 9.573], [8.782, 8.683, 9.24], [4.976, 4.415, 8.167], [4.925, 3.421, 2.976], [1.275, 7.689, 8.556], [7.605, 10.37, 7.782], [9.145, 6.519, 1.07], [8.716, 1.198, 4.359], [10.509, 7.605, 4.75], [4.27, 5.764, 4.269], [0.815, 2.611, 6.552], [1.767, 7.45, 0.77], [8.056, 4.649, 7.223], [6.771, 6.403, 5.617], [5.254, 0.219, 6.727], [9.926, 6.681, 7.304]], "Si": [[2.445, 1.488, 3.784], [9.013, 9.02, 2.506], [9.985, 4.939, 3.358], [10.044, 9.022, 5.362], [8.328, 2.116, 9.462], [1.462, 6.02, 1.527], [3.733, 6.886, 3.066], [7.303, 1.993, 4.089], [8.507, 7.567, 0.023], [1.323, 0.793, 9.518], [10.737, 2.87, 7.946], [9.283, 10.108, 10.218], [3.488, 1.868, 0.799], [6.229, 0.385, 7.985], [4.761, 1.133, 5.467], [1.115, 6.837, 4.39], [10.05, 0.726, 3.546], [6.297, 8.399, 1.813], [5.726, 7.316, 6.613], [7.854, 2.917, 7.002], [5.015, 2.895, 7.714], [9.175, 5.539, 8.088], [3.897, 5.653, 8.371], [7.945, 8.778, 7.669], [0.847, 2.926, 4.917], [5.957, 3.168, 1.761], [3.672, 0.488, 9.019]]}}, "structure_relaxed_by_dft": {"cubic_cell_side_angstrom": 10.691, "positions_angstrom": {"Al": [[1.716, 0.225, 6.126], [5.692, 7.398, 9.575], [3.208, 6.58, 5.516], [0.863, 9.308, 8.106], [4.222, 4.971, 0.527], [1.78, 3.894, 9.906], [5.0, 0.621, 2.542], [7.173, 8.043, 4.777], [9.584, 4.912, 0.328], [6.202, 0.322, 0.104], [1.908, 6.678, 9.866], [0.918, 6.087, 7.412], [3.548, 4.303, 3.427], [8.906, 2.537, 1.487], [7.613, 4.929, 5.259]], "N": [[3.184, 3.445, 0.281], [3.137, 5.59, 2.012], [2.768, 0.701, 10.408], [3.164, 0.631, 5.079], [6.556, 7.718, 7.974], [8.012, 0.585, 10.231], [7.516, 8.328, 2.992], [0.56, 5.903, 2.989], [9.147, 8.984, 0.821], [2.228, 5.202, 8.551], [0.782, 5.19, 0.139], [0.878, 2.406, 9.24], [7.374, 3.114, 5.36], [8.418, 8.664, 5.993], [4.171, 6.698, 7.029], [0.047, 10.359, 9.478], [2.56, 7.637, 4.026], [0.392, 9.685, 6.367], [9.902, 9.689, 3.656], [3.214, 1.107, 2.343], [8.746, 3.268, 10.475], [6.759, 7.756, 0.271], [5.289, 1.709, 0.944], [0.746, 1.251, 4.33], [5.845, 0.978, 4.135], [6.602, 2.174, 8.062], [5.254, 10.54, 9.262], [9.102, 2.207, 7.842], [4.198, 6.368, 9.854], [2.311, 3.193, 4.109], [7.382, 2.598, 2.472], [1.556, 5.905, 5.747], [2.245, 10.685, 8.034]], "O": [[4.752, 2.645, 6.079], [8.55, 5.521, 3.943], [4.94, 7.663, 2.399], [10.404, 4.502, 8.085], [3.913, 2.021, 8.444], [9.911, 1.188, 1.985], [9.735, 4.037, 1.979], [5.573, 8.446, 5.426], [5.884, 4.474, 0.801], [5.843, 9.954, 1.561], [10.282, 3.85, 4.557], [8.635, 6.01, 9.533], [8.741, 8.632, 9.164], [4.957, 4.413, 8.099], [4.934, 3.436, 2.968], [1.269, 7.637, 8.509], [7.596, 10.338, 7.738], [9.071, 6.441, 1.101], [8.687, 1.174, 4.342], [10.407, 7.539, 4.735], [4.248, 5.763, 4.266], [0.839, 2.625, 6.536], [1.767, 7.432, 0.77], [7.984, 4.629, 7.189], [6.706, 6.372, 5.591], [5.237, 0.196, 6.692], [9.848, 6.676, 7.271]], "Si": [[2.442, 1.477, 3.767], [8.999, 8.923, 2.48], [9.91, 4.906, 3.337], [9.966, 8.971, 5.331], [8.303, 2.091, 9.413], [1.45, 6.003, 1.526], [3.698, 6.873, 3.054], [7.273, 1.964, 4.056], [8.453, 7.47, 0.011], [1.323, 0.788, 9.464], [10.681, 2.867, 7.913], [9.241, 10.029, 10.158], [3.475, 1.87, 0.794], [6.205, 0.379, 7.946], [4.744, 1.097, 5.427], [1.087, 6.8, 4.37], [10.018, 0.703, 3.525], [6.276, 8.341, 1.799], [5.66, 7.299, 6.575], [7.808, 2.893, 6.959], [4.989, 2.885, 7.661], [9.091, 5.533, 8.047], [3.851, 5.624, 8.318], [7.903, 8.736, 7.618], [0.857, 2.935, 4.906], [5.953, 3.16, 1.744], [3.66, 0.481, 8.964]]}}, "run_times": ["melt and quench on the learned potential PET-MAD-S 1.6 (with VASP's single points, to correct its pressure), 6 runs (97 to 102 atoms): 5,010 to 7,003 s each on 4 vCPUs (AMD EPYC).", "r²SCAN+rVV10 relaxation in VASP, 6 runs (97 to 102 atoms): 246 to 461 s each on 16 vCPUs (AMD EPYC, Intel Xeon).", "r²SCAN response to a field in VASP, 4 runs (97 to 100 atoms): 373 to 1,018 s each on 16 vCPUs (AMD EPYC, Intel Xeon).", "r²SCAN+rVV10 force constants in VASP, 4 runs (97 to 100 atoms): 546 to 591 s each on 16 vCPUs (AMD EPYC).", "r²SCAN+rVV10 elastic constants in VASP, 6 runs (97 to 102 atoms): 537 to 961 s each on 16 vCPUs (AMD EPYC, Intel Xeon).", "HSE06 levels in VASP, 4 runs (97 to 100 atoms): 78 to 133 s each on 16 vCPUs (AMD EPYC, Intel Xeon).", "r²SCAN optical spectrum in VASP, 4 runs (97 to 100 atoms): 290 to 573 s each on 16 vCPUs (AMD EPYC, Intel Xeon)."]}